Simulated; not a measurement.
{"material": "amorphous Hf₀.₅Nb₀.₅O₁.₃₇N₀.₅₉ on GaN", "family": "amorphous insulators on GaN and silicon carbide", "design": {"channel": "GaN", "host": "Nb", "guest": "Hf", "share": 0.5, "nitrogen": 0.3}, "what": "one periodic stack of amorphous Hf₀.₅Nb₀.₅O₁.₃₇N₀.₅₉ and GaN(0001), with two interfaces", "formula": "Ga120Hf18Nb18H18N144O54", "method": "Quenched from the melt with the learned potential PET-MAD, and partly relaxed in r²SCAN with the channel's inner planes held. The barriers use this stack's line-up, HSE06 edges for the channel, and dielectric-dependent PBE0 edges for the vibrating glass. The channel is two mirrored halves, whose backs are capped with hydrogen and face each other across a gap.", "check_against_measurements": {"summary": "Barriers for holes were compared with 18 photoemission values from three groups, mostly of simple oxides on GaN. A change of insulator within one group's values was 0.63 eV off, against 1.03 eV for predicting no change, but among the metal oxides alone it was hardly better than predicting no change. Barriers for electrons failed the same check (1.6 eV off, no better than no change), and oxynitrides, the interface's own dipole and the other properties are unchecked.", "properties": {"barrier for holes": {"bar": "missed, with an error in a change of 0.63 eV, where 0.5 was allowed and predicting no change gives 1.03", "least_change_taken_as_resolved": "0.65 eV"}}, "failed": {"barrier for electrons": "an error in a change of 1.63 eV, against a bar of 0.50 and 1.60 for predicting no change"}}, "known_limit": "Against 12 measured cases on GaN and SiC, ten of this method's conduction edges were within about 0.8 eV, as often high as low. MgO's was about 3 eV too low, and that of an oxide of Al and Ti 1.5 eV too high. So a change in the barrier for electrons between insulators was no better than predicting none.", "caveats": ["By our own rule, a cell is partly crystallised if its cations' strongest Bragg peak is over half a perfect crystal's. Glassy ones have 0.15 to 0.4 of it, and some lie between.", "The hybrid's gaps of these glasses can miss those of real films by about 2 eV either way. Silica's is 9.9 eV against a measured 8.9 (Afanas'ev and Stesmans, 2000), and MgO's barriers on GaN are 2.3 eV for holes and 0.1 for electrons, against a measured 1.2 and 2.8 (Supardan and colleagues, 2019)."], "against_photoemission": "This very pair wasn't compared. In the check's HfO₂ on GaN, the barrier for holes is 0.31 eV above the median of 2 series of measurements (whose values span 1.3 eV). Nitrogen moves the valence edge, and this design may miss by another amount.", "quench_ps": 13.8, "partly_crystallised": false, "strongest_bragg_peak_of_the_cations": 0.459, "barriers_ev": {"electrons": 0.131, "holes": 0.372}, "r2scan_gap_at_one_k_point_ev": 2.002, "largest_force_left_ev_angstrom": 0.125, "structure_from_learned_potential": {"lattice_angstrom": [[9.567, 5.524, 0.0], [-9.567, 5.524, 0.0], [0.0, 0.0, 44.638]], "sites_fractional": [["Ga", 0.0006, 0.5038, 0.6307], ["Ga", 0.1652, 0.8324, 0.6294], ["Ga", 0.9985, 0.9981, 0.6226], ["Ga", 0.1624, 0.3327, 0.6291], ["Ga", 0.3361, 0.6662, 0.6298], ["Ga", 0.3341, 0.1677, 0.6269], ["Ga", 0.5025, 0.5019, 0.6287], ["Ga", 0.6703, 0.8374, 0.6309], ["Ga", 0.4988, 0.9982, 0.6265], ["Ga", 0.6669, 0.3333, 0.6285], ["Ga", 0.837, 0.6694, 0.6292], ["Ga", 0.8296, 0.1651, 0.6276], ["N", 0.1697, 0.668, 0.6154], ["N", 0.3312, 0.9991, 0.6143], ["N", 0.1677, 0.169, 0.6137], ["N", 0.3321, 0.4981, 0.6145], ["N", 0.5015, 0.8318, 0.6147], ["N", 0.4999, 0.3337, 0.6137], ["N", 0.6693, 0.6705, 0.6148], ["N", 0.8296, 0.0011, 0.6127], ["N", 0.6646, 0.1662, 0.6139], ["N", 0.8351, 0.5012, 0.6146], ["N", 0.0028, 0.83, 0.6125], ["N", 0.9968, 0.335, 0.6152], ["Ga", 0.1672, 0.6667, 0.5712], ["Ga", 0.3324, 0.9993, 0.5702], ["Ga", 0.1676, 0.1681, 0.5698], ["Ga", 0.3334, 0.5, 0.5708], ["Ga", 0.5004, 0.8322, 0.5707], ["Ga", 0.5005, 0.3339, 0.5702], ["Ga", 0.6674, 0.6677, 0.571], ["Ga", 0.831, 0.9996, 0.5696], ["Ga", 0.6666, 0.1671, 0.5701], ["Ga", 0.8341, 0.5005, 0.5709], ["Ga", 0.0003, 0.8313, 0.5695], ["Ga", 0.9997, 0.3341, 0.5709], ["N", 0.0, 0.5, 0.556], ["N", 0.1667, 0.8333, 0.556], ["N", 0.0, 0.0, 0.556], ["N", 0.1667, 0.3333, 0.556], ["N", 0.3333, 0.6667, 0.556], ["N", 0.3333, 0.1667, 0.556], ["N", 0.5, 0.5, 0.556], ["N", 0.6667, 0.8333, 0.556], ["N", 0.5, 0.0, 0.556], ["N", 0.6667, 0.3333, 0.556], ["N", 0.8333, 0.6667, 0.556], ["N", 0.8333, 0.1667, 0.556], ["Ga", 0.0, 0.5, 0.5122], ["Ga", 0.1667, 0.8333, 0.5122], ["Ga", 0.0, 0.0, 0.5122], ["Ga", 0.1667, 0.3333, 0.5122], ["Ga", 0.3333, 0.6667, 0.5122], ["Ga", 0.3333, 0.1667, 0.5122], ["Ga", 0.5, 0.5, 0.5122], ["Ga", 0.6667, 0.8333, 0.5122], ["Ga", 0.5, 0.0, 0.5122], ["Ga", 0.6667, 0.3333, 0.5122], ["Ga", 0.8333, 0.6667, 0.5122], ["Ga", 0.8333, 0.1667, 0.5122], ["N", 0.1667, 0.6667, 0.4978], ["N", 0.3333, 1.0, 0.4978], ["N", 0.1667, 0.1667, 0.4978], ["N", 0.3333, 0.5, 0.4978], ["N", 0.5, 0.8333, 0.4978], ["N", 0.5, 0.3333, 0.4978], ["N", 0.6667, 0.6667, 0.4978], ["N", 0.8333, 1.0, 0.4978], ["N", 0.6667, 0.1667, 0.4978], ["N", 0.8333, 0.5, 0.4978], ["N", 0.0, 0.8333, 0.4978], ["N", 1.0, 0.3333, 0.4978], ["Ga", 0.1667, 0.6667, 0.454], ["Ga", 0.3333, 1.0, 0.454], ["Ga", 0.1667, 0.1667, 0.454], ["Ga", 0.3333, 0.5, 0.454], ["Ga", 0.5, 0.8333, 0.454], ["Ga", 0.5, 0.3333, 0.454], ["Ga", 0.6667, 0.6667, 0.454], ["Ga", 0.8333, 1.0, 0.454], ["Ga", 0.6667, 0.1667, 0.454], ["Ga", 0.8333, 0.5, 0.454], ["Ga", 0.0, 0.8333, 0.454], ["Ga", 1.0, 0.3333, 0.454], ["N", 0.0, 0.5, 0.4397], ["N", 0.1667, 0.8333, 0.4397], ["N", 0.0, 0.0, 0.4397], ["N", 0.1667, 0.3333, 0.4397], ["N", 0.3333, 0.6667, 0.4397], ["N", 0.3333, 0.1667, 0.4397], ["N", 0.5, 0.5, 0.4397], ["N", 0.6667, 0.8333, 0.4397], ["N", 0.5, 0.0, 0.4397], ["N", 0.6667, 0.3333, 0.4397], ["N", 0.8333, 0.6667, 0.4397], ["N", 0.8333, 0.1667, 0.4397], ["Ga", 0.0, 0.5, 0.3958], ["Ga", 0.1667, 0.8333, 0.3958], ["Ga", 0.0, 0.0, 0.3958], ["Ga", 0.1667, 0.3333, 0.3958], ["Ga", 0.3333, 0.6667, 0.3958], ["Ga", 0.3333, 0.1667, 0.3958], ["Ga", 0.5, 0.5, 0.3958], ["Ga", 0.6667, 0.8333, 0.3958], ["Ga", 0.5, 0.0, 0.3958], ["Ga", 0.6667, 0.3333, 0.3958], ["Ga", 0.8333, 0.6667, 0.3958], ["Ga", 0.8333, 0.1667, 0.3958], ["N", 0.1667, 0.6667, 0.3815], ["N", 0.3333, 1.0, 0.3815], ["N", 0.1667, 0.1667, 0.3815], ["N", 0.3333, 0.5, 0.3815], ["N", 0.5, 0.8333, 0.3815], ["N", 0.5, 0.3333, 0.3815], ["N", 0.6667, 0.6667, 0.3815], ["N", 0.8333, 1.0, 0.3815], ["N", 0.6667, 0.1667, 0.3815], ["N", 0.8333, 0.5, 0.3815], ["N", 0.0, 0.8333, 0.3815], ["N", 1.0, 0.3333, 0.3815], ["H", 0.3333, 1.0, 0.3586], ["H", 0.1667, 0.1667, 0.3586], ["H", 0.3333, 0.5, 0.3586], ["H", 0.5, 0.8333, 0.3586], ["H", 0.6667, 0.6667, 0.3586], ["H", 0.6667, 0.1667, 0.3586], ["H", 0.8333, 0.5, 0.3586], ["H", 0.0, 0.8333, 0.3586], ["H", 1.0, 0.3333, 0.3586], ["Ga", 0.0009, 0.5024, 0.9983], ["Ga", 0.1661, 0.8343, 0.0004], ["Ga", 0.9985, 0.0016, 0.9985], ["Ga", 0.1646, 0.3354, 0.0001], ["Ga", 0.3313, 0.6666, 0.9995], ["Ga", 0.3296, 0.1687, 0.0015], ["Ga", 0.4978, 0.501, 0.9965], ["Ga", 0.667, 0.8321, 0.9994], ["Ga", 0.5003, 0.0006, 0.003], ["Ga", 0.6677, 0.3343, 0.0013], ["Ga", 0.8324, 0.6674, 0.0006], ["Ga", 0.8332, 0.1666, 0.0001], ["N", 0.1655, 0.6681, 0.0141], ["N", 0.3321, 0.0017, 0.0148], ["N", 0.1635, 0.1671, 0.0148], ["N", 0.3333, 0.501, 0.0137], ["N", 0.4999, 0.8327, 0.014], ["N", 0.4991, 0.335, 0.0132], ["N", 0.6641, 0.6641, 0.0136], ["N", 0.833, 0.0003, 0.0145], ["N", 0.6673, 0.1673, 0.0151], ["N", 0.8341, 0.5019, 0.0146], ["N", 0.9993, 0.8353, 0.0142], ["N", 0.9976, 0.3353, 0.0138], ["Ga", 0.1663, 0.6665, 0.0578], ["Ga", 0.3327, 0.0001, 0.0585], ["Ga", 0.1656, 0.1664, 0.0582], ["Ga", 0.3339, 0.5001, 0.0575], ["Ga", 0.5002, 0.8326, 0.058], ["Ga", 0.5001, 0.3344, 0.0576], ["Ga", 0.666, 0.6659, 0.0575], ["Ga", 0.8336, 1.0, 0.0579], ["Ga", 0.6676, 0.1671, 0.0586], ["Ga", 0.8343, 0.5007, 0.0581], ["Ga", 0.9999, 0.834, 0.0579], ["Ga", 0.9997, 0.3339, 0.0577], ["N", 0.0, 0.5, 0.0725], ["N", 0.1667, 0.8333, 0.0725], ["N", 0.0, 0.0, 0.0725], ["N", 0.1667, 0.3333, 0.0725], ["N", 0.3333, 0.6667, 0.0725], ["N", 0.3333, 0.1667, 0.0725], ["N", 0.5, 0.5, 0.0725], ["N", 0.6667, 0.8333, 0.0725], ["N", 0.5, 0.0, 0.0725], ["N", 0.6667, 0.3333, 0.0725], ["N", 0.8333, 0.6667, 0.0725], ["N", 0.8333, 0.1667, 0.0725], ["Ga", 0.0, 0.5, 0.1164], ["Ga", 0.1667, 0.8333, 0.1164], ["Ga", 0.0, 0.0, 0.1164], ["Ga", 0.1667, 0.3333, 0.1164], ["Ga", 0.3333, 0.6667, 0.1164], ["Ga", 0.3333, 0.1667, 0.1164], ["Ga", 0.5, 0.5, 0.1164], ["Ga", 0.6667, 0.8333, 0.1164], ["Ga", 0.5, 0.0, 0.1164], ["Ga", 0.6667, 0.3333, 0.1164], ["Ga", 0.8333, 0.6667, 0.1164], ["Ga", 0.8333, 0.1667, 0.1164], ["N", 0.1667, 0.6667, 0.1307], ["N", 0.3333, 1.0, 0.1307], ["N", 0.1667, 0.1667, 0.1307], ["N", 0.3333, 0.5, 0.1307], ["N", 0.5, 0.8333, 0.1307], ["N", 0.5, 0.3333, 0.1307], ["N", 0.6667, 0.6667, 0.1307], ["N", 0.8333, 1.0, 0.1307], ["N", 0.6667, 0.1667, 0.1307], ["N", 0.8333, 0.5, 0.1307], ["N", 0.0, 0.8333, 0.1307], ["N", 1.0, 0.3333, 0.1307], ["Ga", 0.1667, 0.6667, 0.1745], ["Ga", 0.3333, 1.0, 0.1745], ["Ga", 0.1667, 0.1667, 0.1745], ["Ga", 0.3333, 0.5, 0.1745], ["Ga", 0.5, 0.8333, 0.1745], ["Ga", 0.5, 0.3333, 0.1745], ["Ga", 0.6667, 0.6667, 0.1745], ["Ga", 0.8333, 1.0, 0.1745], ["Ga", 0.6667, 0.1667, 0.1745], ["Ga", 0.8333, 0.5, 0.1745], ["Ga", 0.0, 0.8333, 0.1745], ["Ga", 1.0, 0.3333, 0.1745], ["N", 0.0, 0.5, 0.1889], ["N", 0.1667, 0.8333, 0.1889], ["N", 0.0, 0.0, 0.1889], ["N", 0.1667, 0.3333, 0.1889], ["N", 0.3333, 0.6667, 0.1889], ["N", 0.3333, 0.1667, 0.1889], ["N", 0.5, 0.5, 0.1889], ["N", 0.6667, 0.8333, 0.1889], ["N", 0.5, 0.0, 0.1889], ["N", 0.6667, 0.3333, 0.1889], ["N", 0.8333, 0.6667, 0.1889], ["N", 0.8333, 0.1667, 0.1889], ["Ga", 0.0, 0.5, 0.2327], ["Ga", 0.1667, 0.8333, 0.2327], ["Ga", 0.0, 0.0, 0.2327], ["Ga", 0.1667, 0.3333, 0.2327], ["Ga", 0.3333, 0.6667, 0.2327], ["Ga", 0.3333, 0.1667, 0.2327], ["Ga", 0.5, 0.5, 0.2327], ["Ga", 0.6667, 0.8333, 0.2327], ["Ga", 0.5, 0.0, 0.2327], ["Ga", 0.6667, 0.3333, 0.2327], ["Ga", 0.8333, 0.6667, 0.2327], ["Ga", 0.8333, 0.1667, 0.2327], ["N", 0.1667, 0.6667, 0.2471], ["N", 0.3333, 1.0, 0.2471], ["N", 0.1667, 0.1667, 0.2471], ["N", 0.3333, 0.5, 0.2471], ["N", 0.5, 0.8333, 0.2471], ["N", 0.5, 0.3333, 0.2471], ["N", 0.6667, 0.6667, 0.2471], ["N", 0.8333, 1.0, 0.2471], ["N", 0.6667, 0.1667, 0.2471], ["N", 0.8333, 0.5, 0.2471], ["N", 0.0, 0.8333, 0.2471], ["N", 1.0, 0.3333, 0.2471], ["H", 0.3333, 1.0, 0.2699], ["H", 0.1667, 0.1667, 0.2699], ["H", 0.3333, 0.5, 0.2699], ["H", 0.5, 0.8333, 0.2699], ["H", 0.6667, 0.6667, 0.2699], ["H", 0.6667, 0.1667, 0.2699], ["H", 0.8333, 0.5, 0.2699], ["H", 0.0, 0.8333, 0.2699], ["H", 1.0, 0.3333, 0.2699], ["O", 0.3187, 0.6728, 0.9591], ["N", 0.4191, 0.0872, 0.7979], ["Nb", 0.26, 0.9763, 0.8713], ["Hf", 0.6735, 0.4873, 0.6935], ["O", 0.1733, 0.8081, 0.8505], ["N", 0.7048, 0.2232, 0.8391], ["Nb", 0.8802, 0.8642, 0.7977], ["O", 0.4644, 0.5858, 0.7738], ["Nb", 0.3783, 0.2243, 0.822], ["Hf", 0.1807, 0.5244, 0.7005], ["Hf", 0.6227, 0.307, 0.8733], ["O", 0.2304, 0.1793, 0.7846], ["Nb", 0.5386, 0.049, 0.8255], ["O", 0.499, 0.0474, 0.7225], ["O", 0.1654, 0.0615, 0.8519], ["N", 0.9954, 0.0025, 0.9555], ["N", 0.4944, 0.5042, 0.9537], ["N", 0.3562, 0.5833, 0.8412], ["O", 0.9035, 0.8177, 0.8406], ["O", 0.8108, 0.1452, 0.9582], ["O", 0.8183, 0.5004, 0.8496], ["Hf", 0.8096, 0.9833, 0.9328], ["O", 0.9964, 0.5122, 0.9572], ["O", 0.7387, 0.8799, 0.7696], ["Hf", 0.322, 0.3332, 0.6908], ["Hf", 0.0069, 0.6744, 0.7029], ["Hf", 0.0867, 0.2322, 0.8051], ["N", 0.1856, 0.5671, 0.8825], ["O", 0.0631, 0.522, 0.8242], ["N", 0.5288, 0.383, 0.8427], ["O", 0.8276, 0.5351, 0.7268], ["N", 0.1456, 0.3208, 0.6721], ["O", 0.3167, 0.8797, 0.9063], ["Nb", 0.3386, 0.3773, 0.7593], ["Nb", 0.2286, 0.66, 0.8454], ["Hf", 0.6877, 0.5021, 0.7631], ["O", 0.7532, 0.6655, 0.7902], ["O", 0.165, 0.6703, 0.722], ["N", 0.4326, 0.118, 0.8547], ["Nb", 0.8485, 0.8409, 0.6923], ["O", 0.0288, 0.3557, 0.7223], ["Hf", 0.6298, 0.9941, 0.6992], ["N", 0.3094, 0.3655, 0.9], ["N", 0.4441, 0.8641, 0.8472], ["O", 0.9105, 0.2619, 0.7952], ["O", 0.25, 0.2168, 0.7293], ["O", 0.3576, 0.7813, 0.7774], ["N", 0.8472, 0.6749, 0.6721], ["Nb", 0.3606, 0.0377, 0.9369], ["O", 0.5831, 0.7562, 0.8161], ["O", 0.8096, 0.1441, 0.6701], ["O", 0.1808, 0.009, 0.9093], ["Nb", 0.2233, 0.4037, 0.8669], ["N", 0.3388, 0.4892, 0.7202], ["N", 0.9757, 0.0761, 0.7697], ["O", 0.0345, 0.8796, 0.7794], ["O", 0.0283, 0.5344, 0.6723], ["O", 0.6875, 0.6784, 0.7175], ["Nb", 0.5001, 0.5218, 0.9146], ["O", 0.6948, 0.3353, 0.9602], ["Hf", 0.4012, 0.9701, 0.7622], ["N", 0.4872, 0.6957, 0.902], ["N", 0.4959, 0.1694, 0.9113], ["N", 0.9839, 0.0485, 0.7122], ["Nb", 0.5297, 0.781, 0.7763], ["Nb", 0.4941, 0.5255, 0.8223], ["Hf", 0.8171, 0.6635, 0.8719], ["O", 0.9181, 0.0346, 0.8215], ["O", 0.7812, 0.418, 0.7867], ["O", 0.6665, 0.022, 0.9117], ["O", 0.8728, 0.8539, 0.9004], ["Nb", 0.6772, 0.1771, 0.931], ["Nb", 0.5598, 0.7878, 0.862], ["O", 0.9547, 0.9523, 0.6612], ["O", 0.994, 0.1298, 0.9043], ["O", 0.1525, 0.3198, 0.9596], ["O", 0.9863, 0.8338, 0.7218], ["Hf", 0.9539, 0.0173, 0.8654], ["N", 0.7863, 0.1159, 0.7293], ["N", 0.7802, 0.3248, 0.9045], ["O", 0.3474, 0.6539, 0.6716], ["O", 0.8537, 0.6701, 0.9585], ["O", 0.6841, 0.8366, 0.9588], ["N", 0.2908, 0.3503, 0.829], ["O", 0.4959, 0.0273, 0.9611], ["O", 0.6659, 0.4985, 0.9016], ["Hf", 0.512, 0.6621, 0.6993], ["O", 0.2518, 0.9779, 0.7355], ["O", 0.1732, 0.8438, 0.6723], ["N", 0.489, 0.3874, 0.7884], ["O", 0.3093, 0.16, 0.9585], ["O", 0.7391, 0.9368, 0.8646], ["Hf", 0.3343, 0.0063, 0.6929], ["O", 0.0509, 0.2509, 0.852], ["Nb", 0.8583, 0.3907, 0.8204], ["Hf", 0.1587, 0.1904, 0.9331], ["Hf", 0.8443, 0.4982, 0.9339], ["O", 0.5325, 0.8206, 0.7289], ["O", 0.54, 0.3987, 0.7295], ["Hf", 0.0041, 0.8361, 0.9352], ["O", 0.3323, 0.1623, 0.6704], ["O", 0.1908, 0.3885, 0.7744], ["O", 0.6687, 0.3406, 0.669], ["O", 0.6235, 0.6381, 0.8583], ["O", 0.4861, 0.9922, 0.6683], ["O", 0.953, 0.6694, 0.9042], ["N", 0.504, 0.4949, 0.6712], ["Hf", 0.3151, 0.7013, 0.9178], ["Nb", 0.8011, 0.0912, 0.7697], ["N", 0.6019, 0.0032, 0.7857], ["Nb", 0.0902, 0.0284, 0.7454], ["Nb", 0.9648, 0.1998, 0.6986], ["N", 0.6703, 0.8459, 0.6748], ["O", 0.1748, 0.8617, 0.9584]]}, "structure_after_r2scan": {"lattice_angstrom": [[9.567, 5.524, 0.0], [-9.567, 5.524, 0.0], [0.0, 0.0, 44.638]], "sites_fractional": [["Ga", 0.0015, 0.5028, 0.631], ["Ga", 0.1662, 0.8315, 0.6296], ["Ga", 0.9988, 0.9968, 0.6231], ["Ga", 0.163, 0.3315, 0.6294], ["Ga", 0.3364, 0.6648, 0.6301], ["Ga", 0.335, 0.1667, 0.6271], ["Ga", 0.503, 0.5006, 0.6291], ["Ga", 0.6708, 0.8367, 0.6312], ["Ga", 0.4996, 0.9973, 0.6266], ["Ga", 0.6676, 0.3323, 0.6286], ["Ga", 0.8379, 0.6685, 0.6296], ["Ga", 0.8303, 0.1643, 0.6278], ["N", 0.1704, 0.6671, 0.6156], ["N", 0.3319, 0.9983, 0.6143], ["N", 0.1682, 0.1673, 0.6139], ["N", 0.3326, 0.4973, 0.6147], ["N", 0.5016, 0.8308, 0.6148], ["N", 0.5008, 0.3326, 0.6138], ["N", 0.6701, 0.6697, 0.6151], ["N", 0.8308, 0.0006, 0.6128], ["N", 0.6654, 0.1653, 0.6139], ["N", 0.836, 0.5003, 0.6148], ["N", 0.0036, 0.8295, 0.6128], ["N", 0.9975, 0.3341, 0.6153], ["Ga", 0.1673, 0.6666, 0.5713], ["Ga", 0.3325, 0.9993, 0.5703], ["Ga", 0.1677, 0.168, 0.57], ["Ga", 0.3335, 0.4999, 0.571], ["Ga", 0.5004, 0.8321, 0.5709], ["Ga", 0.5006, 0.3339, 0.5704], ["Ga", 0.6675, 0.6676, 0.5712], ["Ga", 0.8312, 0.9995, 0.5697], ["Ga", 0.6667, 0.167, 0.5702], ["Ga", 0.8343, 0.5005, 0.571], ["Ga", 0.0003, 0.8312, 0.5697], ["Ga", 0.9998, 0.3341, 0.571], ["N", 0.0, 0.5, 0.556], ["N", 0.1667, 0.8333, 0.556], ["N", 0.0, 0.0, 0.556], ["N", 0.1667, 0.3333, 0.556], ["N", 0.3333, 0.6667, 0.556], ["N", 0.3333, 0.1667, 0.556], ["N", 0.5, 0.5, 0.556], ["N", 0.6667, 0.8333, 0.556], ["N", 0.5, 0.0, 0.556], ["N", 0.6667, 0.3333, 0.556], ["N", 0.8333, 0.6667, 0.556], ["N", 0.8333, 0.1667, 0.556], ["Ga", 0.0, 0.5, 0.5122], ["Ga", 0.1667, 0.8333, 0.5122], ["Ga", 0.0, 0.0, 0.5122], ["Ga", 0.1667, 0.3333, 0.5122], ["Ga", 0.3333, 0.6667, 0.5122], ["Ga", 0.3333, 0.1667, 0.5122], ["Ga", 0.5, 0.5, 0.5122], ["Ga", 0.6667, 0.8333, 0.5122], ["Ga", 0.5, 0.0, 0.5122], ["Ga", 0.6667, 0.3333, 0.5122], ["Ga", 0.8333, 0.6667, 0.5122], ["Ga", 0.8333, 0.1667, 0.5122], ["N", 0.1667, 0.6667, 0.4978], ["N", 0.3333, 1.0, 0.4978], ["N", 0.1667, 0.1667, 0.4978], ["N", 0.3333, 0.5, 0.4978], ["N", 0.5, 0.8333, 0.4978], ["N", 0.5, 0.3333, 0.4978], ["N", 0.6667, 0.6667, 0.4978], ["N", 0.8333, 1.0, 0.4978], ["N", 0.6667, 0.1667, 0.4978], ["N", 0.8333, 0.5, 0.4978], ["N", 0.0, 0.8333, 0.4978], ["N", 1.0, 0.3333, 0.4978], ["Ga", 0.1667, 0.6667, 0.454], ["Ga", 0.3333, 1.0, 0.454], ["Ga", 0.1667, 0.1667, 0.454], ["Ga", 0.3333, 0.5, 0.454], ["Ga", 0.5, 0.8333, 0.454], ["Ga", 0.5, 0.3333, 0.454], ["Ga", 0.6667, 0.6667, 0.454], ["Ga", 0.8333, 1.0, 0.454], ["Ga", 0.6667, 0.1667, 0.454], ["Ga", 0.8333, 0.5, 0.454], ["Ga", 0.0, 0.8333, 0.454], ["Ga", 1.0, 0.3333, 0.454], ["N", 0.0, 0.5, 0.4397], ["N", 0.1667, 0.8333, 0.4397], ["N", 0.0, 0.0, 0.4397], ["N", 0.1667, 0.3333, 0.4397], ["N", 0.3333, 0.6667, 0.4397], ["N", 0.3333, 0.1667, 0.4397], ["N", 0.5, 0.5, 0.4397], ["N", 0.6667, 0.8333, 0.4397], ["N", 0.5, 0.0, 0.4397], ["N", 0.6667, 0.3333, 0.4397], ["N", 0.8333, 0.6667, 0.4397], ["N", 0.8333, 0.1667, 0.4397], ["Ga", 0.0, 0.5, 0.3958], ["Ga", 0.1667, 0.8333, 0.3958], ["Ga", 0.0, 0.0, 0.3958], ["Ga", 0.1667, 0.3333, 0.3958], ["Ga", 0.3333, 0.6667, 0.3958], ["Ga", 0.3333, 0.1667, 0.3958], ["Ga", 0.5, 0.5, 0.3958], ["Ga", 0.6667, 0.8333, 0.3958], ["Ga", 0.5, 0.0, 0.3958], ["Ga", 0.6667, 0.3333, 0.3958], ["Ga", 0.8333, 0.6667, 0.3958], ["Ga", 0.8333, 0.1667, 0.3958], ["N", 0.1667, 0.6667, 0.3815], ["N", 0.3333, 1.0, 0.3815], ["N", 0.1667, 0.1667, 0.3815], ["N", 0.3333, 0.5, 0.3815], ["N", 0.5, 0.8333, 0.3815], ["N", 0.5, 0.3333, 0.3815], ["N", 0.6667, 0.6667, 0.3815], ["N", 0.8333, 1.0, 0.3815], ["N", 0.6667, 0.1667, 0.3815], ["N", 0.8333, 0.5, 0.3815], ["N", 0.0, 0.8333, 0.3815], ["N", 1.0, 0.3333, 0.3815], ["H", 0.3333, 1.0, 0.3586], ["H", 0.1667, 0.1667, 0.3586], ["H", 0.3333, 0.5, 0.3586], ["H", 0.5, 0.8333, 0.3586], ["H", 0.6667, 0.6667, 0.3586], ["H", 0.6667, 0.1667, 0.3586], ["H", 0.8333, 0.5, 0.3586], ["H", 0.0, 0.8333, 0.3586], ["H", 1.0, 0.3333, 0.3586], ["Ga", 0.0014, 0.5022, 0.9987], ["Ga", 0.1667, 0.8344, 0.0004], ["Ga", 0.9986, 0.001, 0.9984], ["Ga", 0.1649, 0.3349, 0.0003], ["Ga", 0.3318, 0.6669, 0.9996], ["Ga", 0.3301, 0.1687, 0.0015], ["Ga", 0.4987, 0.5016, 0.9961], ["Ga", 0.6678, 0.8324, 0.9995], ["Ga", 0.5005, 0.0006, 0.0031], ["Ga", 0.6688, 0.3344, 0.0012], ["Ga", 0.8332, 0.6669, 0.0005], ["Ga", 0.8333, 0.166, 0.0001], ["N", 0.1664, 0.6683, 0.0142], ["N", 0.3327, 0.002, 0.0149], ["N", 0.1642, 0.1669, 0.0148], ["N", 0.3342, 0.5011, 0.0135], ["N", 0.5004, 0.8329, 0.0141], ["N", 0.5, 0.3355, 0.013], ["N", 0.6646, 0.6638, 0.0136], ["N", 0.8334, 0.0005, 0.0146], ["N", 0.6679, 0.1674, 0.0151], ["N", 0.8348, 0.5016, 0.0147], ["N", 0.9998, 0.8349, 0.0142], ["N", 0.998, 0.3347, 0.0139], ["Ga", 0.1664, 0.6666, 0.0578], ["Ga", 0.3326, 0.0001, 0.0586], ["Ga", 0.1655, 0.1662, 0.0581], ["Ga", 0.334, 0.5001, 0.0574], ["Ga", 0.5002, 0.8325, 0.058], ["Ga", 0.5002, 0.3346, 0.0575], ["Ga", 0.666, 0.6657, 0.0575], ["Ga", 0.8337, 0.0001, 0.0579], ["Ga", 0.6677, 0.1672, 0.0586], ["Ga", 0.8343, 0.5008, 0.0581], ["Ga", 0.9999, 0.8339, 0.0578], ["Ga", 0.9996, 0.3337, 0.0578], ["N", 0.0, 0.5, 0.0725], ["N", 0.1667, 0.8333, 0.0725], ["N", 0.0, 0.0, 0.0725], ["N", 0.1667, 0.3333, 0.0725], ["N", 0.3333, 0.6667, 0.0725], ["N", 0.3333, 0.1667, 0.0725], ["N", 0.5, 0.5, 0.0725], ["N", 0.6667, 0.8333, 0.0725], ["N", 0.5, 0.0, 0.0725], ["N", 0.6667, 0.3333, 0.0725], ["N", 0.8333, 0.6667, 0.0725], ["N", 0.8333, 0.1667, 0.0725], ["Ga", 0.0, 0.5, 0.1164], ["Ga", 0.1667, 0.8333, 0.1164], ["Ga", 0.0, 0.0, 0.1164], ["Ga", 0.1667, 0.3333, 0.1164], ["Ga", 0.3333, 0.6667, 0.1164], ["Ga", 0.3333, 0.1667, 0.1164], ["Ga", 0.5, 0.5, 0.1164], ["Ga", 0.6667, 0.8333, 0.1164], ["Ga", 0.5, 0.0, 0.1164], ["Ga", 0.6667, 0.3333, 0.1164], ["Ga", 0.8333, 0.6667, 0.1164], ["Ga", 0.8333, 0.1667, 0.1164], ["N", 0.1667, 0.6667, 0.1307], ["N", 0.3333, 1.0, 0.1307], ["N", 0.1667, 0.1667, 0.1307], ["N", 0.3333, 0.5, 0.1307], ["N", 0.5, 0.8333, 0.1307], ["N", 0.5, 0.3333, 0.1307], ["N", 0.6667, 0.6667, 0.1307], ["N", 0.8333, 1.0, 0.1307], ["N", 0.6667, 0.1667, 0.1307], ["N", 0.8333, 0.5, 0.1307], ["N", 0.0, 0.8333, 0.1307], ["N", 1.0, 0.3333, 0.1307], ["Ga", 0.1667, 0.6667, 0.1745], ["Ga", 0.3333, 1.0, 0.1745], ["Ga", 0.1667, 0.1667, 0.1745], ["Ga", 0.3333, 0.5, 0.1745], ["Ga", 0.5, 0.8333, 0.1745], ["Ga", 0.5, 0.3333, 0.1745], ["Ga", 0.6667, 0.6667, 0.1745], ["Ga", 0.8333, 1.0, 0.1745], ["Ga", 0.6667, 0.1667, 0.1745], ["Ga", 0.8333, 0.5, 0.1745], ["Ga", 0.0, 0.8333, 0.1745], ["Ga", 1.0, 0.3333, 0.1745], ["N", 0.0, 0.5, 0.1889], ["N", 0.1667, 0.8333, 0.1889], ["N", 0.0, 0.0, 0.1889], ["N", 0.1667, 0.3333, 0.1889], ["N", 0.3333, 0.6667, 0.1889], ["N", 0.3333, 0.1667, 0.1889], ["N", 0.5, 0.5, 0.1889], ["N", 0.6667, 0.8333, 0.1889], ["N", 0.5, 0.0, 0.1889], ["N", 0.6667, 0.3333, 0.1889], ["N", 0.8333, 0.6667, 0.1889], ["N", 0.8333, 0.1667, 0.1889], ["Ga", 0.0, 0.5, 0.2327], ["Ga", 0.1667, 0.8333, 0.2327], ["Ga", 0.0, 0.0, 0.2327], ["Ga", 0.1667, 0.3333, 0.2327], ["Ga", 0.3333, 0.6667, 0.2327], ["Ga", 0.3333, 0.1667, 0.2327], ["Ga", 0.5, 0.5, 0.2327], ["Ga", 0.6667, 0.8333, 0.2327], ["Ga", 0.5, 0.0, 0.2327], ["Ga", 0.6667, 0.3333, 0.2327], ["Ga", 0.8333, 0.6667, 0.2327], ["Ga", 0.8333, 0.1667, 0.2327], ["N", 0.1667, 0.6667, 0.2471], ["N", 0.3333, 1.0, 0.2471], ["N", 0.1667, 0.1667, 0.2471], ["N", 0.3333, 0.5, 0.2471], ["N", 0.5, 0.8333, 0.2471], ["N", 0.5, 0.3333, 0.2471], ["N", 0.6667, 0.6667, 0.2471], ["N", 0.8333, 1.0, 0.2471], ["N", 0.6667, 0.1667, 0.2471], ["N", 0.8333, 0.5, 0.2471], ["N", 0.0, 0.8333, 0.2471], ["N", 1.0, 0.3333, 0.2471], ["H", 0.3333, 1.0, 0.2699], ["H", 0.1667, 0.1667, 0.2699], ["H", 0.3333, 0.5, 0.2699], ["H", 0.5, 0.8333, 0.2699], ["H", 0.6667, 0.6667, 0.2699], ["H", 0.6667, 0.1667, 0.2699], ["H", 0.8333, 0.5, 0.2699], ["H", 0.0, 0.8333, 0.2699], ["H", 1.0, 0.3333, 0.2699], ["O", 0.3218, 0.6753, 0.9591], ["N", 0.4196, 0.0839, 0.7977], ["Nb", 0.2624, 0.9751, 0.8712], ["Hf", 0.6755, 0.4847, 0.6937], ["O", 0.1757, 0.8059, 0.8508], ["N", 0.7082, 0.2189, 0.8401], ["Nb", 0.8782, 0.8607, 0.7976], ["O", 0.4625, 0.5816, 0.7757], ["Nb", 0.3803, 0.2215, 0.8214], ["Hf", 0.1812, 0.5218, 0.701], ["Hf", 0.6244, 0.3048, 0.8732], ["O", 0.23, 0.1748, 0.7853], ["Nb", 0.5407, 0.0464, 0.8254], ["O", 0.4986, 0.0416, 0.7227], ["O", 0.1664, 0.0579, 0.8521], ["N", 0.9943, 1.0, 0.9556], ["N", 0.4954, 0.5032, 0.9532], ["N", 0.3605, 0.5863, 0.8413], ["O", 0.9028, 0.8142, 0.8405], ["O", 0.8105, 0.1432, 0.9583], ["O", 0.8199, 0.4964, 0.8502], ["Hf", 0.8076, 0.981, 0.9324], ["O", 0.9976, 0.5103, 0.9577], ["O", 0.7389, 0.8786, 0.77], ["Hf", 0.323, 0.3298, 0.6913], ["Hf", 0.0073, 0.6713, 0.7033], ["Hf", 0.088, 0.2303, 0.8057], ["N", 0.1879, 0.5667, 0.883], ["O", 0.0643, 0.514, 0.8252], ["N", 0.5318, 0.3804, 0.8424], ["O", 0.8294, 0.5326, 0.727], ["N", 0.1468, 0.3182, 0.6724], ["O", 0.3206, 0.8803, 0.9066], ["Nb", 0.3384, 0.3743, 0.7596], ["Nb", 0.2289, 0.6568, 0.8455], ["Hf", 0.6887, 0.4959, 0.7634], ["O", 0.7521, 0.6603, 0.7898], ["O", 0.1645, 0.6665, 0.7228], ["N", 0.4344, 0.1163, 0.8543], ["Nb", 0.8497, 0.8389, 0.6926], ["O", 0.0289, 0.3518, 0.7224], ["Hf", 0.6314, 0.9931, 0.6993], ["N", 0.309, 0.3637, 0.8999], ["N", 0.4485, 0.864, 0.8472], ["O", 0.9122, 0.2584, 0.7957], ["O", 0.2525, 0.2136, 0.7297], ["O", 0.3584, 0.7782, 0.7784], ["N", 0.849, 0.672, 0.6725], ["Nb", 0.3621, 0.0389, 0.937], ["O", 0.5901, 0.7545, 0.8161], ["O", 0.8105, 0.1431, 0.6702], ["O", 0.1831, 0.008, 0.9097], ["Nb", 0.2235, 0.4027, 0.8673], ["N", 0.3408, 0.4863, 0.7206], ["N", 0.9756, 0.0735, 0.7698], ["O", 0.0334, 0.8763, 0.7797], ["O", 0.0297, 0.531, 0.6726], ["O", 0.6897, 0.6784, 0.7174], ["Nb", 0.5017, 0.5197, 0.9139], ["O", 0.697, 0.336, 0.9602], ["Hf", 0.3995, 0.9653, 0.7622], ["N", 0.4894, 0.6934, 0.9023], ["N", 0.4971, 0.1698, 0.9112], ["N", 0.9828, 0.045, 0.713], ["Nb", 0.5296, 0.7779, 0.7762], ["Nb", 0.4948, 0.5238, 0.8223], ["Hf", 0.8192, 0.6605, 0.8718], ["O", 0.9185, 0.0314, 0.8217], ["O", 0.7773, 0.4096, 0.7874], ["O", 0.6623, 0.0187, 0.9125], ["O", 0.8746, 0.8504, 0.9004], ["Nb", 0.6775, 0.1768, 0.9312], ["Nb", 0.5617, 0.785, 0.8619], ["O", 0.9561, 0.9524, 0.6618], ["O", 0.9924, 0.1258, 0.9045], ["O", 0.1526, 0.3164, 0.9599], ["O", 0.9876, 0.8303, 0.7222], ["Hf", 0.9545, 0.0137, 0.8655], ["N", 0.7858, 0.1142, 0.7294], ["N", 0.7828, 0.3231, 0.9049], ["O", 0.3477, 0.6518, 0.6719], ["O", 0.8562, 0.6689, 0.9587], ["O", 0.6853, 0.8366, 0.9591], ["N", 0.2934, 0.35, 0.8295], ["O", 0.4949, 0.0267, 0.9615], ["O", 0.6686, 0.4978, 0.9018], ["Hf", 0.5134, 0.6599, 0.6992], ["O", 0.2525, 0.9753, 0.7355], ["O", 0.175, 0.842, 0.6725], ["N", 0.4887, 0.3827, 0.7883], ["O", 0.3096, 0.1601, 0.9587], ["O", 0.7402, 0.934, 0.8658], ["Hf", 0.336, 0.0038, 0.6928], ["O", 0.052, 0.2476, 0.8526], ["Nb", 0.8584, 0.3845, 0.8209], ["Hf", 0.158, 0.1888, 0.9331], ["Hf", 0.8481, 0.4973, 0.9337], ["O", 0.5335, 0.8162, 0.7295], ["O", 0.5418, 0.3977, 0.7296], ["Hf", 0.005, 0.8349, 0.9351], ["O", 0.3338, 0.1599, 0.6706], ["O", 0.1906, 0.3844, 0.7749], ["O", 0.6702, 0.338, 0.6693], ["O", 0.6239, 0.6342, 0.8586], ["O", 0.4878, 0.992, 0.6683], ["O", 0.9557, 0.6674, 0.9043], ["N", 0.5052, 0.4923, 0.6716], ["Hf", 0.3194, 0.7025, 0.9178], ["Nb", 0.8021, 0.0906, 0.7697], ["N", 0.6029, 0.0004, 0.7861], ["Nb", 0.0914, 0.0248, 0.7457], ["Nb", 0.9662, 0.1977, 0.6984], ["N", 0.671, 0.8437, 0.675], ["O", 0.1753, 0.8611, 0.9586]]}, "definitions": "The barrier for holes is the channel's valence edge less the insulator's, and that for electrons is the insulator's conduction edge less the channel's. By our own rule, the glass's valence edge passes over one filled level for every 20 anions, which in oxides usually puts it 0.2 to 0.7 eV under the highest, and with nitrogen can put it further. Its conduction edge passes over up to as many empty levels that are spread over fewer than ten atoms.", "run_times": ["r²SCAN and HSE06 on the channel's crystal (4 atoms): 11 s on 16 vCPUs (Intel Xeon).", "melt, quench and vibrations of the glass with PET-MAD, 6 runs (101 atoms): 1,695 to 5,231 s each on 4 vCPUs (AMD EPYC).", "r²SCAN relaxation of the glass in the DFT code, 6 runs (101 atoms): 303 to 1,516 s each on 16 vCPUs (Intel Xeon).", "levels of the glass in the DFT code, once with HSE06 and twice with dielectric-dependent PBE0, 6 runs (101 atoms): 376 to 918 s each on 16 vCPUs (Intel Xeon).", "melt and quench of the insulator on the channel with PET-MAD, 10 runs (282 atoms): 659 to 2,137 s each on 16 vCPUs (AMD EPYC, Intel Xeon).", "r²SCAN relaxation of the stack in the DFT code, 10 runs (372 atoms): 440 to 1,296 s each on 16 vCPUs (Intel Xeon)."]}